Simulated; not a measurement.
{"series": "CH2C(CH2)O* → CH2C(CH)O* + H*, on the clean faces of conductors", "what_changes": "the face", "about": "These values are gathered from the members' own records, and the series may have further members that aren't given here. A pair of members is compared in the methods that have both. The methods disagree on it if two put it in opposite orders, each by more than any stated margin, and it's otherwise too close to tell if one is within that margin. Signs are counted likewise. A percentage is null where the mean size is within the margin. Agreement between methods doesn't show that they're right.", "quantities": [{"quantity": "the reaction's energy, in eV", "methods_and_checks": ["Plane-wave PAW DFT. rev-vdW-DF2 made the structures and vibrations, from starts that learned potentials proposed, and r²SCAN+rVV10, optB88-vdW and RPBE are single points on those structures. optB88-vdW is close kin to rev-vdW-DF2, so their agreement shows little, and RPBE has no dispersion, so it binds large fragments too weakly. A star marks what is adsorbed. Each fragment is alone in its cell on a clean face, where a film that grows is crowded and rough. Energies are electronic, with no zero-point energy unless they say so. Against 9 binding energies of H, O and small molecules on Ru, Rh and Ir, derived from measurements, the mean absolute error was 0.33 eV (29% of the mean size) in rev-vdW-DF2, 0.49 (43%) in r²SCAN+rVV10, 0.33 (29%) in optB88-vdW and 0.29 (25%) in RPBE. In rev-vdW-DF2, all of them were too strong. RPBE's error is mostly that of NH₃ and two alkanes, which it binds too weakly or not at all. In rev-vdW-DF2, 7 differences between them of over 0.2 eV (0.61 on average) were 25% off, and 100% had the right sign. So rev-vdW-DF2 missed our pass mark (0.2 eV and 25%, with differences under 50% off and 85% right in sign). Trends between faces are barely tested. No measured case had a halogen, a precursor or a large ligand, or was on Mo or a compound."], "members": [{"member": "Cu(111)", "rev-vdW-DF2": 1.06, "r²SCAN+rVV10": 0.95, "optB88-vdW": 1.13, "RPBE": 1.17}, {"member": "Ir(111)", "rev-vdW-DF2": 0.57, "r²SCAN+rVV10": 0.67, "optB88-vdW": 0.6, "RPBE": 0.37}, {"member": "Pt(111)", "rev-vdW-DF2": 0.32, "r²SCAN+rVV10": 0.36, "optB88-vdW": 0.41, "RPBE": 0.17}, {"member": "Ru(10-15)", "rev-vdW-DF2": -0.16, "r²SCAN+rVV10": -0.25, "optB88-vdW": 0.02, "RPBE": 0.07}], "agreement": {"margin": 0.05, "all methods but RPBE": {"on_each_member's_sign": {"agree": 3, "disagree": 0, "too_close_to_tell": 1}, "on_each_pair's_order": {"agree": 6, "disagree": 0}}, "all methods": {"on_each_member's_sign": {"agree": 3, "disagree": 1}, "on_each_pair's_order": {"agree": 6, "disagree": 0}}, "r²SCAN+rVV10 against rev-vdW-DF2": {"on_each_member's_sign": {"agree": 4, "disagree": 0}, "on_each_pair's_order": {"agree": 6, "disagree": 0}, "mean_difference": -0.015, "mean_absolute_difference_as_percent_of_the_mean_size": 16.1, "mean_absolute_difference_in_changes_between_members_as_percent_of_their_mean_size": 19.4}, "optB88-vdW against rev-vdW-DF2": {"on_each_member's_sign": {"agree": 3, "disagree": 0, "too_close_to_tell": 1}, "on_each_pair's_order": {"agree": 6, "disagree": 0}, "mean_difference": 0.0925, "mean_absolute_difference_as_percent_of_the_mean_size": 17.5, "mean_absolute_difference_in_changes_between_members_as_percent_of_their_mean_size": 12.0}, "RPBE against rev-vdW-DF2": {"on_each_member's_sign": {"agree": 3, "disagree": 1}, "on_each_pair's_order": {"agree": 6, "disagree": 0}, "mean_difference": -0.0025, "mean_absolute_difference_as_percent_of_the_mean_size": 32.7, "mean_absolute_difference_in_changes_between_members_as_percent_of_their_mean_size": 39.6}}}, {"quantity": "the barrier, as the rise from the reactants to the highest of them, the top and the products, in eV", "methods_and_checks": ["Plane-wave PAW DFT. rev-vdW-DF2 made the structures and vibrations, from starts that learned potentials proposed, and r²SCAN+rVV10, optB88-vdW and RPBE are single points on those structures. optB88-vdW is close kin to rev-vdW-DF2, so their agreement shows little, and RPBE has no dispersion, so it binds large fragments too weakly. A star marks what is adsorbed. Each fragment is alone in its cell on a clean face, where a film that grows is crowded and rough. Energies are electronic, with no zero-point energy unless they say so. Against 15 barriers of small molecules on Ru, Rh, Ir and NiAl, derived from measurements (three are those of functionals that match molecular beams, one of them RPBE), the mean absolute error was 0.41 eV (46% of the mean size) in rev-vdW-DF2, 0.50 (55%) in r²SCAN+rVV10, 0.35 (39%) in optB88-vdW and 0.16 (18%) in RPBE. On average rev-vdW-DF2 put the 7 from the gas 0.56 eV (77%) too low, the 5 splittings on the surface 0.29 eV (31%) too low and the 3 recombinations 0.28 eV (22%) too high. In rev-vdW-DF2, 29 differences between them of over 0.2 eV (0.87 on average) were 58% off, and 86% had the right sign. So rev-vdW-DF2 missed our pass mark (0.2 eV and 25%, with differences under 50% off and 85% right in sign). RPBE met it. Trends between faces are barely tested. No measured case had a halogen, a precursor or a large ligand, or was on Mo or a silicide."], "members": [{"member": "Cu(111)", "rev-vdW-DF2": 1.65, "r²SCAN+rVV10": 1.62, "optB88-vdW": 1.76, "RPBE": 1.8}, {"member": "Ir(111)", "rev-vdW-DF2": 1.08, "r²SCAN+rVV10": 1.19, "optB88-vdW": 1.13, "RPBE": 0.89}, {"member": "Pt(111)", "rev-vdW-DF2": 0.97, "r²SCAN+rVV10": 1.06, "optB88-vdW": 1.05, "RPBE": 0.82}, {"member": "Ru(10-15)", "rev-vdW-DF2": 0.63, "r²SCAN+rVV10": 0.57, "optB88-vdW": 0.75, "RPBE": 1.0}], "agreement": {"margin": 0.05, "all methods but RPBE": {"on_each_member's_sign": {"agree": 4, "disagree": 0}, "on_each_pair's_order": {"agree": 6, "disagree": 0}}, "all methods": {"on_each_member's_sign": {"agree": 4, "disagree": 0}, "on_each_pair's_order": {"agree": 4, "disagree": 2}}, "r²SCAN+rVV10 against rev-vdW-DF2": {"on_each_member's_sign": {"agree": 4, "disagree": 0}, "on_each_pair's_order": {"agree": 6, "disagree": 0}, "mean_difference": 0.0275, "mean_absolute_difference_as_percent_of_the_mean_size": 6.7, "mean_absolute_difference_in_changes_between_members_as_percent_of_their_mean_size": 19.9}, "optB88-vdW against rev-vdW-DF2": {"on_each_member's_sign": {"agree": 4, "disagree": 0}, "on_each_pair's_order": {"agree": 6, "disagree": 0}, "mean_difference": 0.09, "mean_absolute_difference_as_percent_of_the_mean_size": 8.3, "mean_absolute_difference_in_changes_between_members_as_percent_of_their_mean_size": 7.6}, "RPBE against rev-vdW-DF2": {"on_each_member's_sign": {"agree": 4, "disagree": 0}, "on_each_pair's_order": {"agree": 4, "disagree": 2}, "mean_difference": 0.045, "mean_absolute_difference_as_percent_of_the_mean_size": 19.9, "mean_absolute_difference_in_changes_between_members_as_percent_of_their_mean_size": 62.5}}}]}